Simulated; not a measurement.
{"material": "CoSi₂ on diamond(110)", "family": "contacts to diamond", "design": {"semiconductor": "diamond", "face": "(110)", "contact": "CoSi2", "termination": null}, "name": "CoSi₂ on diamond(110)", "semiconductor": "diamond", "semiconductor_face": "(110)", "contact": "CoSi2", "contact_structure": "fluorite type", "contact_space_group": "Fm-3m", "spin": "none, so any magnetic order is left out", "terminating_element": null, "segregated_element": null, "method": "Periodic cells of alternating semiconductor and contact, each with two interfaces and its own orientation of the contact, which takes the strain. The learned potential PET-MAD chose each cell's endings and arrangement. Our DFT code then relaxed all but the semiconductor's middle in r²SCAN (PAW, 480 eV). A barrier joins r²SCAN's Fermi level to the bulk's HSE06 band edges through the electrostatic potential in that middle, with spin–orbit coupling in the valence edge. It and the interface energy are means of the cell's two interfaces. The interface energy is against the bulk semiconductor and the strained contact, whose strain energy is the learned potential's, at the chemical potentials given, and against the pure element for any added atoms. A relaxation has settled once its forces are under 0.12 eV/Å and the next step promises under 0.03 eV, or once they are under 0.35 eV/Å and two steps have gained under 0.03 eV.", "check_against_measurements": {"summary": "This method failed its comparison with measurements on such contacts. Against published hole barriers of 38 contacts on bare or terminated diamond, it was 0.62 eV off (root mean square), and 0.31 eV too high on average. The difference between two contacts or terminations was 0.66 eV off, which ties with the 0.67 eV of predicting none. Compounds and interface energies are unchecked. That comparison came before terminated faces were made to keep their order, and a rerun of most of those cases was no better. The calculated gap is 5.30 eV, against a measured 5.47 (as quoted by Baumann and Nemanich, Journal of Applied Physics 83, 2072, 1998). So these values are this method's, and aren't known to be a real contact's.", "properties": {}}, "notes": ["every interface is clean and at 0 K; the search lets the outer 3 to 4 Å of each crystal mix, which for a reactive metal can take up most or all of the contact, as that may be only 11 Å thick", "the search is short and can miss the lowest arrangement, and the barriers have no image lowering or band bending", "the k-mesh is shifted to leave out the zone's centre, so states at a band's very edge aren't sampled; a negative barrier means that the Fermi level lies in the band, and its size is rough", "VASP supplied the band edges' small steps from the k-mesh to the true extrema, and the spin–orbit shift"], "electron_barrier_eV": 4.33, "hole_barrier_eV": 0.97, "hse06_band_gap_eV": 5.3, "interface_energy_J_per_m2": 4.23, "values_are": "means over the cells", "cells_without_a_result": 0, "barrier_standard_error_eV": 0.07, "barrier_standard_error_is": "from the 0.14 eV by which such a contact's cells usually scatter", "chemical_potentials_against_the_elements_eV": {"C": 0.0, "Co": -0.62, "Si": -0.31}, "cells": [{"contact_face": "(311)", "contact_strains_percent": [1.0, -5.3], "area_angstrom2": 44.8, "formula": "C120Co16Si32", "electron_barrier_eV": 4.48, "hole_barrier_eV": 0.81, "interface_energy_J_per_m2": 3.95, "k_mesh": [4, 4, 1], "largest_force_eV_per_angstrom": 0.339, "relaxation_settled": true, "thickest_mixed_layer_angstrom": 0.0, "contact_atoms": 48, "contact_atoms_over_3.6_angstrom_from_the_semiconductors": 28, "structure_from_the_learned_potential": {"lattice_angstrom": [[-5.035, 3.561, 0.0], [-2.518, -7.121, 0.0], [-0.982, -1.174, 28.589]], "species": ["Si", "Si", "Si", "Si", "Co", "Co", "Si", "Si", "Si", "Si", "Co", "Co", "Si", "Si", "C", "C", "C", "C", "C", "C", "C", "C", "C", "C", "C", "C", "C", "C", "C", "C", "C", "C", "C", "C", "C", "C", "C", "C", "C", "C", "C", "C", "C", "C", "C", "C", "C", "C", "C", "C", "C", "C", "C", "C", "C", "C", "C", "C", "C", "C", "C", "C", "C", "C", "C", "C", "C", "C", "C", "C", "C", "C", "C", "C", "C", "C", "C", "C", "C", "C", "C", "C", "C", "C", "C", "C", "C", "C", "C", "C", "C", "C", "C", "C", "C", "C", "C", "C", "C", "C", "C", "C", "C", "C", "C", "C", "C", "C", "C", "C", "C", "C", "C", "C", "C", "C", "C", "C", "C", "C", "C", "C", "C", "C", "C", "C", "C", "C", "C", "C", "C", "C", "C", "C", "Si", "Si", "Co", "Co", "Si", "Si", "Si", "Si", "Co", "Co", "Si", "Si", "Si", "Si", "Co", "Co", "Si", "Si", "Si", "Si", "Co", "Co", "Si", "Si", "Si", "Si", "Co", "Co", "Si", "Si", "Si", "Si", "Co", "Co"], "cartesian_positions_angstrom": [[-3.318, -0.68, -11.486], [-4.63, -4.261, -11.456], [-2.268, -2.898, -10.62], [-1.071, 0.705, -10.544], [-4.442, -2.338, -10.222], [-3.232, 1.28, -10.154], [-6.565, -1.616, -9.843], [-5.352, 2.053, -9.597], [-4.506, -0.341, -9.293], [-5.606, -3.881, -8.932], [-2.549, -6.606, -8.397], [-1.35, -3.263, -8.387], [-3.439, -2.796, -8.39], [-2.53, 0.634, -8.146], [-5.112, -0.912, -6.982], [-5.026, 2.622, -6.966], [-1.267, -1.796, -6.944], [-6.366, -1.78, -6.937], [-3.778, -5.321, -6.938], [-2.521, -4.441, -6.917], [-3.806, -1.734, -6.919], [-5.038, -4.453, -6.927], [-2.517, -0.874, -6.901], [-3.731, 1.759, -6.901], [-5.059, -0.004, -5.699], [-5.044, -3.531, -5.697], [-6.322, -2.682, -5.69], [-5.04, 3.543, -5.68], [-1.266, -2.67, -5.675], [-2.529, -3.536, -5.659], [-1.258, 0.888, -5.666], [-3.789, -2.65, -5.664], [-3.783, 0.883, -5.662], [-2.523, 0.0, -5.64], [-5.042, -4.449, -4.422], [-5.047, -0.895, -4.417], [-6.303, -1.787, -4.42], [-3.775, -5.341, -4.404], [-2.524, -4.447, -4.412], [-5.044, 2.668, -4.415], [-1.264, -1.782, -4.408], [-3.789, 1.777, -4.412], [-3.785, -1.775, -4.409], [-2.517, -0.892, -4.402], [-2.518, 0.0, -3.147], [-3.777, -2.67, -3.147], [-5.036, -3.561, -3.147], [-3.777, 0.89, -3.147], [0.0, 0.0, -3.147], [-1.259, -2.67, -3.147], [-2.518, -3.561, -3.147], [-1.259, 0.89, -3.147], [-5.036, 0.0, -3.147], [-6.294, -2.67, -3.147], [-3.777, -5.341, -1.888], [-2.518, -0.89, -1.888], [-3.777, -1.78, -1.888], [-5.036, -4.451, -1.888], [-6.294, -1.78, -1.888], [-5.036, 2.67, -1.888], [-1.259, -1.78, -1.888], [-2.518, -4.451, -1.888], [-3.777, 1.78, -1.888], [-5.036, -0.89, -1.888], [-2.518, -3.561, -0.629], [-1.259, 0.89, -0.629], [-2.518, 0.0, -0.629], [-3.777, -2.67, -0.629], [-5.036, 0.0, -0.629], [-6.294, -2.67, -0.629], [0.0, 0.0, -0.629], [-1.259, -2.67, -0.629], [-5.036, -3.561, -0.629], [-3.777, 0.89, -0.629], [-1.259, -1.78, 0.629], [-2.518, -4.451, 0.629], [-3.777, -5.341, 0.629], [-2.518, -0.89, 0.629], [-3.777, 1.78, 0.629], [-5.036, -0.89, 0.629], [-6.294, -1.78, 0.629], [-5.036, 2.67, 0.629], [-3.777, -1.78, 0.629], [-5.036, -4.451, 0.629], [0.0, 0.0, 1.888], [-1.259, -2.67, 1.888], [-2.518, -3.561, 1.888], [-1.259, 0.89, 1.888], [-5.036, -3.561, 1.888], [-3.777, 0.89, 1.888], [-5.036, 0.0, 1.888], [-6.294, -2.67, 1.888], [-2.518, 0.0, 1.888], [-3.777, -2.67, 1.888], [-6.294, -1.78, 3.147], [-5.036, 2.67, 3.147], [-1.259, -1.78, 3.147], [-2.518, -4.451, 3.147], [-3.777, -1.78, 3.147], [-5.036, -4.451, 3.147], [-3.777, 1.78, 3.147], [-5.036, -0.89, 3.147], [-3.777, -5.341, 3.147], [-2.518, -0.89, 3.147], [-5.038, -3.56, 4.396], [-2.516, -7.116, 4.409], [-3.77, -2.678, 4.411], [-6.294, -2.67, 4.409], [-1.256, 0.892, 4.406], [-5.042, -0.003, 4.406], [-2.519, 0.002, 4.423], [-2.51, -3.558, 4.426], [-3.786, 0.889, 4.408], [-1.258, -2.666, 4.41], [-5.05, -4.451, 5.636], [-3.78, -5.317, 5.657], [-3.764, -1.796, 5.66], [-5.023, -0.905, 5.663], [-3.797, 1.785, 5.654], [-5.045, 2.692, 5.675], [-6.289, -1.782, 5.677], [-1.25, -1.762, 5.682], [-2.523, -0.912, 5.689], [-2.495, -4.448, 5.7], [-1.319, 0.914, 6.889], [-5.049, -3.582, 6.905], [-3.767, -2.716, 6.904], [-2.536, 0.015, 6.906], [-5.033, -0.004, 6.929], [-3.789, 0.888, 6.925], [-1.192, -2.666, 6.932], [-6.295, -2.658, 6.946], [-2.539, -7.069, 6.965], [-2.455, -3.528, 6.977], [-5.033, -5.087, 8.14], [-4.126, -1.667, 8.388], [-6.213, -1.192, 8.383], [-5.022, 2.153, 8.395], [-1.964, -0.571, 8.922], [-3.057, -4.108, 9.285], [-7.243, -2.949, 9.594], [-6.033, 0.721, 9.842], [-4.325, -5.736, 10.148], [-3.118, -2.116, 10.224], [-3.967, 1.961, 10.537], [-5.292, -1.558, 10.611], [-2.925, -0.193, 11.453], [-4.238, -3.774, 11.482], [-5.071, 0.367, 11.831], [-6.382, -3.187, 11.731], [-3.407, -6.047, 12.292], [-2.13, -2.482, 12.306], [-4.938, 2.338, 12.982], [-6.216, -1.234, 13.012], [-3.269, -4.084, 13.507], [-1.987, -0.54, 13.519], [-4.129, 0.075, 13.895], [-5.419, -3.486, 13.858], [-3.119, -2.141, 14.728], [-4.408, -5.702, 14.691], [-4.035, 2.034, 15.066], [-5.272, -1.544, 15.078], [-2.321, -4.394, 15.573], [-1.082, -0.844, 15.604], [-6.408, -3.145, 16.282], [-5.132, 0.421, 16.292], [-2.159, -2.443, 16.852], [-3.47, -5.996, 16.75]]}, "structure_relaxed_in_r2scan": {"lattice_angstrom": [[-5.035, 3.561, 0.0], [-2.518, -7.121, 0.0], [-0.93, -1.148, 28.615]], "species": ["Si", "Si", "Si", "Si", "Co", "Co", "Si", "Si", "Si", "Si", "Co", "Co", "Si", "Si", "C", "C", "C", "C", "C", "C", "C", "C", "C", "C", "C", "C", "C", "C", "C", "C", "C", "C", "C", "C", "C", "C", "C", "C", "C", "C", "C", "C", "C", "C", "C", "C", "C", "C", "C", "C", "C", "C", "C", "C", "C", "C", "C", "C", "C", "C", "C", "C", "C", "C", "C", "C", "C", "C", "C", "C", "C", "C", "C", "C", "C", "C", "C", "C", "C", "C", "C", "C", "C", "C", "C", "C", "C", "C", "C", "C", "C", "C", "C", "C", "C", "C", "C", "C", "C", "C", "C", "C", "C", "C", "C", "C", "C", "C", "C", "C", "C", "C", "C", "C", "C", "C", "C", "C", "C", "C", "C", "C", "C", "C", "C", "C", "C", "C", "C", "C", "C", "C", "C", "C", "Si", "Si", "Co", "Co", "Si", "Si", "Si", "Si", "Co", "Co", "Si", "Si", "Si", "Si", "Co", "Co", "Si", "Si", "Si", "Si", "Co", "Co", "Si", "Si", "Si", "Si", "Co", "Co", "Si", "Si", "Si", "Si", "Co", "Co"], "cartesian_positions_angstrom": [[-3.353, -0.699, -11.481], [-4.662, -4.288, -11.447], [-2.253, -2.904, -10.603], [-1.06, 0.687, -10.531], [-4.445, -2.351, -10.248], [-3.242, 1.246, -10.156], [-6.566, -1.628, -9.863], [-5.347, 2.041, -9.615], [-4.49, -0.372, -9.245], [-5.594, -3.892, -8.925], [-2.532, -6.591, -8.4], [-1.344, -3.296, -8.394], [-3.436, -2.821, -8.385], [-2.525, 0.662, -8.118], [-5.081, -0.934, -6.967], [-5.008, 2.602, -6.96], [-1.256, -1.785, -6.944], [-6.353, -1.786, -6.917], [-3.779, -5.336, -6.919], [-2.521, -4.456, -6.912], [-3.778, -1.745, -6.909], [-5.025, -4.449, -6.914], [-2.504, -0.88, -6.914], [-3.716, 1.752, -6.904], [-5.042, 0.0, -5.702], [-5.03, -3.532, -5.691], [-6.307, -2.688, -5.678], [-5.028, 3.54, -5.683], [-1.259, -2.68, -5.677], [-2.525, -3.542, -5.664], [-1.25, 0.875, -5.658], [-3.778, -2.652, -5.653], [-3.77, 0.883, -5.65], [-2.514, -0.009, -5.636], [-5.032, -4.446, -4.417], [-5.035, -0.892, -4.418], [-6.296, -1.776, -4.411], [-3.774, -5.342, -4.405], [-2.521, -4.45, -4.409], [-5.035, 2.662, -4.407], [-1.259, -1.783, -4.408], [-3.776, 1.78, -4.4], [-3.773, -1.775, -4.4], [-2.511, -0.893, -4.394], [-2.518, 0.0, -3.147], [-3.777, -2.67, -3.147], [-5.036, -3.561, -3.147], [-3.777, 0.89, -3.147], [0.0, 0.0, -3.147], [-1.259, -2.67, -3.147], [-2.518, -3.561, -3.147], [-1.259, 0.89, -3.147], [-5.036, 0.0, -3.147], [-6.294, -2.67, -3.147], [-3.777, -5.341, -1.888], [-2.518, -0.89, -1.888], [-3.777, -1.78, -1.888], [-5.036, -4.451, -1.888], [-6.294, -1.78, -1.888], [-5.036, 2.67, -1.888], [-1.259, -1.78, -1.888], [-2.518, -4.451, -1.888], [-3.777, 1.78, -1.888], [-5.036, -0.89, -1.888], [-2.518, -3.561, -0.629], [-1.259, 0.89, -0.629], [-2.518, 0.0, -0.629], [-3.777, -2.67, -0.629], [-5.036, 0.0, -0.629], [-6.294, -2.67, -0.629], [0.0, 0.0, -0.629], [-1.259, -2.67, -0.629], [-5.036, -3.561, -0.629], [-3.777, 0.89, -0.629], [-1.259, -1.78, 0.629], [-2.518, -4.451, 0.629], [-3.777, -5.341, 0.629], [-2.518, -0.89, 0.629], [-3.777, 1.78, 0.629], [-5.036, -0.89, 0.629], [-6.294, -1.78, 0.629], [-5.036, 2.67, 0.629], [-3.777, -1.78, 0.629], [-5.036, -4.451, 0.629], [0.0, 0.0, 1.888], [-1.259, -2.67, 1.888], [-2.518, -3.561, 1.888], [-1.259, 0.89, 1.888], [-5.036, -3.561, 1.888], [-3.777, 0.89, 1.888], [-5.036, 0.0, 1.888], [-6.294, -2.67, 1.888], [-2.518, 0.0, 1.888], [-3.777, -2.67, 1.888], [-6.294, -1.78, 3.147], [-5.036, 2.67, 3.147], [-1.259, -1.78, 3.147], [-2.518, -4.451, 3.147], [-3.777, -1.78, 3.147], [-5.036, -4.451, 3.147], [-3.777, 1.78, 3.147], [-5.036, -0.89, 3.147], [-3.777, -5.341, 3.147], [-2.518, -0.89, 3.147], [-5.044, -3.559, 4.394], [-2.524, -7.114, 4.407], [-3.78, -2.679, 4.4], [-6.3, -2.672, 4.406], [-1.261, 0.894, 4.403], [-5.037, -0.003, 4.41], [-2.523, -0.002, 4.417], [-2.516, -3.557, 4.418], [-3.784, 0.89, 4.406], [-1.257, -2.672, 4.409], [-5.052, -4.447, 5.634], [-3.79, -5.332, 5.657], [-3.774, -1.807, 5.653], [-5.031, -0.918, 5.665], [-3.799, 1.791, 5.657], [-5.05, 2.693, 5.683], [-6.303, -1.78, 5.679], [-1.252, -1.766, 5.682], [-2.529, -0.921, 5.687], [-2.516, -4.454, 5.697], [-1.326, 0.914, 6.908], [-5.053, -3.576, 6.914], [-3.782, -2.71, 6.91], [-2.537, -0.004, 6.911], [-5.039, 0.004, 6.912], [-3.781, 0.884, 6.917], [-1.21, -2.669, 6.922], [-6.298, -2.669, 6.95], [-2.547, -7.053, 6.962], [-2.48, -3.522, 6.962], [-5.04, -5.118, 8.116], [-4.132, -1.636, 8.385], [-6.222, -1.158, 8.393], [-5.033, 2.137, 8.4], [-1.973, -0.566, 8.922], [-3.076, -4.084, 9.244], [-7.257, -2.936, 9.614], [-6.038, 0.733, 9.86], [-4.328, -5.702, 10.153], [-3.123, -2.106, 10.247], [-3.993, 1.976, 10.529], [-5.317, -1.554, 10.601], [-2.91, -0.169, 11.444], [-4.218, -3.758, 11.479], [-5.072, 0.365, 11.86], [-6.373, -3.194, 11.752], [-3.413, -6.036, 12.285], [-2.144, -2.464, 12.309], [-4.924, 2.341, 13.018], [-6.197, -1.24, 13.036], [-3.252, -4.082, 13.497], [-1.988, -0.528, 13.503], [-4.124, 0.089, 13.922], [-5.401, -3.469, 13.884], [-3.103, -2.139, 14.729], [-4.379, -5.698, 14.691], [-3.998, 2.041, 15.11], [-5.252, -1.526, 15.116], [-2.307, -4.368, 15.576], [-1.062, -0.827, 15.595], [-6.359, -3.144, 16.304], [-5.09, 0.428, 16.328], [-2.128, -2.413, 16.862], [-3.43, -5.972, 16.754]]}}, {"contact_face": "(100)", "contact_strains_percent": [0.5, -5.3], "area_angstrom2": 53.8, "formula": "C180Co16Si30", "electron_barrier_eV": 4.28, "hole_barrier_eV": 1.02, "interface_energy_J_per_m2": 4.28, "k_mesh": [4, 4, 1], "largest_force_eV_per_angstrom": 0.284, "relaxation_settled": true, "thickest_mixed_layer_angstrom": 0.0, "contact_atoms": 46, "contact_atoms_over_3.6_angstrom_from_the_semiconductors": 20, "structure_from_the_learned_potential": {"lattice_angstrom": [[0.0, 7.121, 0.0], [-7.553, 0.0, 0.0], [-2.52, 3.554, 29.625]], "species": ["Co", "Co", "Co", "Co", "Si", "Si", "Si", "Si", "Si", "Si", "Si", "Co", "Co", "C", "C", "C", "C", "C", "C", "C", "C", "C", "C", "C", "C", "C", "C", "C", "C", "C", "C", "C", "C", "C", "C", "C", "C", "C", "C", "C", "C", "C", "C", "C", "C", "C", "C", "C", "C", "C", "C", "C", "C", "C", "C", "C", "C", "C", "C", "C", "C", "C", "C", "C", "C", "C", "C", "C", "C", "C", "C", "C", "C", "C", "C", "C", "C", "C", "C", "C", "C", "C", "C", "C", "C", "C", "C", "C", "C", "C", "C", "C", "C", "C", "C", "C", "C", "C", "C", "C", "C", "C", "C", "C", "C", "C", "C", "C", "C", "C", "C", "C", "C", "C", "C", "C", "C", "C", "C", "C", "C", "C", "C", "C", "C", "C", "C", "C", "C", "C", "C", "C", "C", "C", "C", "C", "C", "C", "C", "C", "C", "C", "C", "C", "C", "C", "C", "C", "C", "C", "C", "C", "C", "C", "C", "C", "C", "C", "C", "C", "C", "C", "C", "C", "C", "C", "C", "C", "C", "C", "C", "C", "C", "C", "C", "C", "C", "C", "C", "C", "C", "C", "C", "C", "C", "C", "C", "C", "C", "C", "C", "C", "C", "Co", "Co", "Si", "Si", "Si", "Si", "Si", "Si", "Si", "Co", "Co", "Co", "Co", "Si", "Si", "Si", "Si", "Si", "Si", "Si", "Si", "Co", "Co", "Co", "Co", "Si", "Si", "Si", "Si", "Si", "Si", "Si", "Si"], "cartesian_positions_angstrom": [[-6.906, 6.852, -11.386], [-3.165, 6.852, -11.388], [-6.945, 3.349, -11.349], [-3.13, 3.348, -11.35], [-1.262, 4.346, -10.635], [-5.036, 6.817, -10.183], [-5.038, 3.065, -10.153], [-6.904, 1.478, -9.974], [-3.174, 1.479, -9.976], [-6.693, 5.138, -9.942], [-3.386, 5.137, -9.942], [-1.26, 6.22, -9.545], [-1.262, 2.499, -9.51], [-5.034, 0.052, -8.252], [-5.04, 3.585, -8.252], [-6.341, 4.412, -8.213], [-3.738, 4.41, -8.212], [-6.34, 0.855, -8.207], [-3.73, 0.857, -8.206], [-2.451, 3.575, -8.123], [-1.26, 0.912, -8.126], [-0.071, 3.572, -8.124], [-0.057, 0.017, -8.1], [-2.462, 7.138, -8.098], [-1.26, 4.479, -8.092], [-5.037, 6.223, -6.992], [-5.039, 2.659, -6.992], [-6.311, 5.345, -6.959], [-3.766, 5.342, -6.958], [-3.762, 1.789, -6.961], [-6.311, 1.783, -6.959], [-2.505, 2.671, -6.903], [-0.015, 2.664, -6.904], [-0.012, 6.23, -6.897], [-2.509, 6.224, -6.897], [-1.265, 1.798, -6.866], [-1.257, 5.366, -6.863], [-5.04, 7.13, -5.69], [-6.294, 4.459, -5.678], [-5.042, 3.567, -5.698], [-3.78, 4.449, -5.681], [-3.783, 0.899, -5.678], [-6.298, 0.895, -5.676], [0.006, 3.565, -5.652], [-2.521, 3.562, -5.648], [-2.527, 0.011, -5.649], [-1.262, 0.89, -5.634], [-1.26, 4.446, -5.632], [-7.552, 0.005, -5.642], [-5.032, 6.233, -4.418], [-6.29, 5.345, -4.404], [-5.033, 2.681, -4.424], [-3.779, 5.34, -4.411], [-3.786, 1.785, -4.406], [-6.281, 1.787, -4.409], [-7.543, 2.673, -4.399], [-2.524, 2.672, -4.396], [-2.524, 6.236, -4.4], [-1.256, 1.787, -4.389], [-1.264, 5.347, -4.39], [-7.553, 6.23, -4.394], [0.0, 0.0, -3.147], [-1.259, 4.451, -3.147], [0.0, 3.561, -3.147], [-1.259, 0.89, -3.147], [-5.036, 0.0, -3.147], [-6.294, 4.451, -3.147], [-5.036, 3.561, -3.147], [-6.294, 0.89, -3.147], [-2.518, 0.0, -3.147], [-3.777, 4.451, -3.147], [-2.518, 3.561, -3.147], [-3.777, 0.89, -3.147], [-6.294, 1.78, -1.888], [0.0, 6.231, -1.888], [-6.294, 5.341, -1.888], [0.0, 2.67, -1.888], [-3.777, 1.78, -1.888], [-5.036, 6.231, -1.888], [-3.777, 5.341, -1.888], [-5.036, 2.67, -1.888], [-1.259, 1.78, -1.888], [-2.518, 6.231, -1.888], [-1.259, 5.341, -1.888], [-2.518, 2.67, -1.888], [-5.036, 3.561, -0.629], [-6.294, 0.89, -0.629], [-5.036, 0.0, -0.629], [-6.294, 4.451, -0.629], [-2.518, 3.561, -0.629], [-3.777, 0.89, -0.629], [-2.518, 0.0, -0.629], [-3.777, 4.451, -0.629], [0.0, 3.561, -0.629], [-1.259, 0.89, -0.629], [0.0, 0.0, -0.629], [-1.259, 4.451, -0.629], [-3.777, 5.341, 0.629], [-5.036, 2.67, 0.629], [-3.777, 1.78, 0.629], [-5.036, 6.231, 0.629], [-1.259, 5.341, 0.629], [-2.518, 2.67, 0.629], [-1.259, 1.78, 0.629], [-2.518, 6.231, 0.629], [-6.294, 5.341, 0.629], [-7.553, 2.67, 0.629], [-6.294, 1.78, 0.629], [-7.553, 6.231, 0.629], [-2.518, 0.0, 1.888], [-3.777, 4.451, 1.888], [-2.518, 3.561, 1.888], [-3.777, 0.89, 1.888], [0.0, 0.0, 1.888], [-1.259, 4.451, 1.888], [0.0, 3.561, 1.888], [-1.259, 0.89, 1.888], [-5.036, 0.0, 1.888], [-6.294, 4.451, 1.888], [-5.036, 3.561, 1.888], [-6.294, 0.89, 1.888], [-1.259, 1.78, 3.147], [-2.518, 6.231, 3.147], [-1.259, 5.341, 3.147], [-2.518, 2.67, 3.147], [-6.294, 1.78, 3.147], [-7.553, 6.231, 3.147], [-6.294, 5.341, 3.147], [-7.553, 2.67, 3.147], [-3.777, 1.78, 3.147], [-5.036, 6.231, 3.147], [-3.777, 5.341, 3.147], [-5.036, 2.67, 3.147], [-3.776, 4.453, 4.399], [-3.778, 0.89, 4.398], [-5.042, 3.564, 4.399], [-5.035, -0.005, 4.404], [-2.516, 0.002, 4.399], [-2.512, 3.563, 4.4], [-6.3, 4.458, 4.413], [-1.258, 0.894, 4.412], [-1.251, 4.45, 4.407], [-0.002, 0.005, 4.411], [-6.292, 0.888, 4.408], [-7.549, 3.558, 4.415], [-3.776, 5.345, 5.653], [-5.041, 2.672, 5.651], [-3.781, 1.78, 5.651], [-2.514, 6.233, 5.655], [-5.041, 6.228, 5.66], [-2.518, 2.671, 5.654], [-6.303, 5.347, 5.678], [-1.26, 5.341, 5.669], [-6.296, 1.779, 5.672], [-1.257, 1.782, 5.679], [-7.56, 6.23, 5.678], [0.001, 2.667, 5.683], [-3.774, 0.884, 6.896], [-3.777, 4.446, 6.896], [-5.037, 3.561, 6.901], [-2.51, 0.004, 6.906], [-5.038, 0.003, 6.91], [-2.514, 3.565, 6.905], [-6.294, 0.893, 6.943], [-6.3, 4.443, 6.936], [-1.255, 4.455, 6.941], [-1.25, 0.887, 6.943], [-7.558, 3.554, 6.96], [-7.548, 7.117, 6.961], [-3.775, 5.362, 8.122], [-3.78, 1.794, 8.123], [-2.528, 6.224, 8.155], [-5.025, 6.219, 8.156], [-5.016, 2.671, 8.154], [-2.539, 2.666, 8.154], [-6.271, 1.789, 8.223], [-1.275, 5.341, 8.221], [-6.284, 5.338, 8.212], [-1.281, 1.788, 8.216], [-7.553, 2.65, 8.254], [-7.556, 6.214, 8.259], [-3.773, 4.479, 9.353], [-2.57, 0.007, 9.363], [-4.976, 0.008, 9.358], [-3.773, 0.906, 9.383], [-2.587, 3.567, 9.376], [-4.962, 3.57, 9.378], [-6.245, 0.846, 9.461], [-1.306, 0.854, 9.462], [-1.302, 4.404, 9.469], [-6.246, 4.409, 9.468], [-7.554, 0.047, 9.514], [-7.548, 3.582, 9.51], [-3.772, 2.498, 10.766], [-3.776, 6.211, 10.804], [-5.902, 5.135, 11.2], [-1.647, 5.131, 11.203], [-5.68, 1.476, 11.232], [-1.866, 1.475, 11.235], [-7.552, 3.058, 11.414], [-7.553, 6.814, 11.445], [-3.776, 4.344, 11.897], [-1.906, 3.342, 12.612], [-5.645, 3.345, 12.61], [-5.681, 6.849, 12.645], [-1.873, 6.847, 12.647], [-3.775, 6.854, 13.944], [-7.553, 6.848, 14.02], [-3.776, 3.29, 14.112], [-7.551, 3.32, 14.021], [-1.898, 1.511, 14.086], [-5.653, 1.512, 14.084], [-1.888, 5.083, 14.173], [-5.666, 5.084, 14.173], [-7.554, 5.078, 15.477], [-3.778, 5.07, 15.476], [-7.554, 1.516, 15.408], [-3.778, 1.512, 15.412], [-1.897, 5.071, 16.802], [-5.654, 5.07, 16.802], [-1.885, 1.522, 16.714], [-5.666, 1.521, 16.714], [-7.554, 6.88, 16.864], [-3.776, 6.848, 16.774], [-7.553, 3.285, 16.862], [-3.776, 3.292, 16.95]]}, "structure_relaxed_in_r2scan": {"lattice_angstrom": [[0.0, 7.121, 0.0], [-7.553, 0.0, 0.0], [-2.517, 3.562, 29.614]], "species": ["Co", "Co", "Co", "Co", "Si", "Si", "Si", "Si", "Si", "Si", "Si", "Co", "Co", "C", "C", "C", "C", "C", "C", "C", "C", "C", "C", "C", "C", "C", "C", "C", "C", "C", "C", "C", "C", "C", "C", "C", "C", "C", "C", "C", "C", "C", "C", "C", "C", "C", "C", "C", "C", "C", "C", "C", "C", "C", "C", "C", "C", "C", "C", "C", "C", "C", "C", "C", "C", "C", "C", "C", "C", "C", "C", "C", "C", "C", "C", "C", "C", "C", "C", "C", "C", "C", "C", "C", "C", "C", "C", "C", "C", "C", "C", "C", "C", "C", "C", "C", "C", "C", "C", "C", "C", "C", "C", "C", "C", "C", "C", "C", "C", "C", "C", "C", "C", "C", "C", "C", "C", "C", "C", "C", "C", "C", "C", "C", "C", "C", "C", "C", "C", "C", "C", "C", "C", "C", "C", "C", "C", "C", "C", "C", "C", "C", "C", "C", "C", "C", "C", "C", "C", "C", "C", "C", "C", "C", "C", "C", "C", "C", "C", "C", "C", "C", "C", "C", "C", "C", "C", "C", "C", "C", "C", "C", "C", "C", "C", "C", "C", "C", "C", "C", "C", "C", "C", "C", "C", "C", "C", "C", "C", "C", "C", "C", "C", "Co", "Co", "Si", "Si", "Si", "Si", "Si", "Si", "Si", "Co", "Co", "Co", "Co", "Si", "Si", "Si", "Si", "Si", "Si", "Si", "Si", "Co", "Co", "Co", "Co", "Si", "Si", "Si", "Si", "Si", "Si", "Si", "Si"], "cartesian_positions_angstrom": [[-6.923, 6.847, -11.409], [-3.149, 6.847, -11.409], [-6.977, 3.324, -11.342], [-3.095, 3.324, -11.341], [-1.259, 4.395, -10.62], [-5.036, 6.835, -10.195], [-5.036, 3.152, -10.172], [-6.867, 1.477, -9.972], [-3.204, 1.476, -9.972], [-6.65, 5.146, -9.942], [-3.422, 5.146, -9.941], [-1.259, 6.269, -9.554], [-1.259, 2.472, -9.561], [-5.037, 0.038, -8.238], [-5.035, 3.583, -8.237], [-6.342, 4.409, -8.202], [-3.729, 4.408, -8.2], [-6.341, 0.855, -8.2], [-3.732, 0.852, -8.202], [-2.453, 3.57, -8.113], [-1.258, 0.902, -8.134], [-0.065, 3.571, -8.115], [-0.049, 0.016, -8.093], [-2.469, 7.139, -8.094], [-1.259, 4.46, -8.097], [-5.037, 6.214, -6.995], [-5.031, 2.656, -6.989], [-6.305, 5.332, -6.951], [-3.767, 5.334, -6.95], [-3.762, 1.78, -6.957], [-6.304, 1.785, -6.956], [-2.504, 2.662, -6.907], [-0.012, 2.661, -6.91], [-0.006, 6.221, -6.902], [-2.512, 6.221, -6.904], [-1.259, 1.797, -6.874], [-1.259, 5.368, -6.877], [-5.032, 7.116, -5.698], [-6.297, 4.45, -5.674], [-5.04, 3.559, -5.694], [-3.78, 4.445, -5.677], [-3.778, 0.892, -5.678], [-6.288, 0.89, -5.682], [0.002, 3.559, -5.652], [-2.516, 3.566, -5.652], [-2.524, 0.002, -5.65], [-1.26, 0.886, -5.645], [-1.255, 4.451, -5.643], [-7.547, 0.006, -5.651], [-5.033, 6.232, -4.419], [-6.289, 5.343, -4.409], [-5.037, 2.671, -4.42], [-3.78, 5.339, -4.412], [-3.781, 1.783, -4.41], [-6.291, 1.779, -4.413], [-7.551, 2.668, -4.4], [-2.521, 2.671, -4.403], [-2.522, 6.231, -4.401], [-1.26, 1.782, -4.396], [-1.258, 5.346, -4.394], [-7.548, 6.233, -4.402], [0.0, 0.0, -3.147], [-1.259, 4.451, -3.147], [0.0, 3.561, -3.147], [-1.259, 0.89, -3.147], [-5.036, 0.0, -3.147], [-6.294, 4.451, -3.147], [-5.036, 3.561, -3.147], [-6.294, 0.89, -3.147], [-2.518, 0.0, -3.147], [-3.777, 4.451, -3.147], [-2.518, 3.561, -3.147], [-3.777, 0.89, -3.147], [-6.294, 1.78, -1.888], [0.0, 6.231, -1.888], [-6.294, 5.341, -1.888], [0.0, 2.67, -1.888], [-3.777, 1.78, -1.888], [-5.036, 6.231, -1.888], [-3.777, 5.341, -1.888], [-5.036, 2.67, -1.888], [-1.259, 1.78, -1.888], [-2.518, 6.231, -1.888], [-1.259, 5.341, -1.888], [-2.518, 2.67, -1.888], [-5.036, 3.561, -0.629], [-6.294, 0.89, -0.629], [-5.036, 0.0, -0.629], [-6.294, 4.451, -0.629], [-2.518, 3.561, -0.629], [-3.777, 0.89, -0.629], [-2.518, 0.0, -0.629], [-3.777, 4.451, -0.629], [0.0, 3.561, -0.629], [-1.259, 0.89, -0.629], [0.0, 0.0, -0.629], [-1.259, 4.451, -0.629], [-3.777, 5.341, 0.629], [-5.036, 2.67, 0.629], [-3.777, 1.78, 0.629], [-5.036, 6.231, 0.629], [-1.259, 5.341, 0.629], [-2.518, 2.67, 0.629], [-1.259, 1.78, 0.629], [-2.518, 6.231, 0.629], [-6.294, 5.341, 0.629], [-7.553, 2.67, 0.629], [-6.294, 1.78, 0.629], [-7.553, 6.231, 0.629], [-2.518, 0.0, 1.888], [-3.777, 4.451, 1.888], [-2.518, 3.561, 1.888], [-3.777, 0.89, 1.888], [0.0, 0.0, 1.888], [-1.259, 4.451, 1.888], [0.0, 3.561, 1.888], [-1.259, 0.89, 1.888], [-5.036, 0.0, 1.888], [-6.294, 4.451, 1.888], [-5.036, 3.561, 1.888], [-6.294, 0.89, 1.888], [-1.259, 1.78, 3.147], [-2.518, 6.231, 3.147], [-1.259, 5.341, 3.147], [-2.518, 2.67, 3.147], [-6.294, 1.78, 3.147], [-7.553, 6.231, 3.147], [-6.294, 5.341, 3.147], [-7.553, 2.67, 3.147], [-3.777, 1.78, 3.147], [-5.036, 6.231, 3.147], [-3.777, 5.341, 3.147], [-5.036, 2.67, 3.147], [-3.775, 4.449, 4.401], [-3.777, 0.892, 4.403], [-5.04, 3.564, 4.401], [-5.037, 0.001, 4.402], [-2.516, 0.002, 4.401], [-2.512, 3.562, 4.402], [-6.301, 4.451, 4.409], [-1.256, 0.89, 4.41], [-1.255, 4.455, 4.412], [0.003, 0.002, 4.411], [-6.295, 0.893, 4.412], [-7.556, 3.559, 4.412], [-3.775, 5.344, 5.65], [-5.036, 2.675, 5.659], [-3.777, 1.782, 5.655], [-2.514, 6.235, 5.658], [-5.038, 6.232, 5.657], [-2.516, 2.672, 5.658], [-6.297, 5.341, 5.671], [-1.256, 5.343, 5.675], [-6.296, 1.785, 5.673], [-1.255, 1.784, 5.67], [-7.552, 6.23, 5.678], [0.001, 2.672, 5.683], [-3.778, 0.885, 6.904], [-3.775, 4.448, 6.899], [-5.039, 3.566, 6.91], [-2.512, 0.004, 6.909], [-5.042, 0.002, 6.908], [-2.512, 3.563, 6.91], [-6.298, 0.89, 6.938], [-6.3, 4.45, 6.938], [-1.254, 4.45, 6.939], [-1.255, 0.891, 6.936], [-7.553, 3.555, 6.959], [-7.554, 7.116, 6.954], [-3.777, 5.366, 8.132], [-3.776, 1.799, 8.132], [-2.528, 6.223, 8.163], [-5.026, 6.224, 8.163], [-5.022, 2.664, 8.166], [-2.531, 2.664, 8.168], [-6.281, 1.783, 8.213], [-1.272, 5.338, 8.211], [-6.281, 5.336, 8.211], [-1.274, 1.782, 8.212], [-7.554, 2.653, 8.254], [-7.552, 6.214, 8.252], [-3.777, 4.463, 9.356], [-2.566, 0.02, 9.352], [-4.988, 0.02, 9.353], [-3.777, 0.904, 9.391], [-2.583, 3.574, 9.373], [-4.97, 3.573, 9.372], [-6.251, 0.857, 9.46], [-1.303, 0.857, 9.46], [-1.307, 4.411, 9.46], [-6.246, 4.411, 9.461], [-7.554, 0.038, 9.496], [-7.553, 3.587, 9.497], [-3.777, 2.475, 10.819], [-3.776, 6.269, 10.811], [-5.937, 5.148, 11.2], [-1.615, 5.148, 11.2], [-5.721, 1.478, 11.231], [-1.832, 1.478, 11.231], [-7.553, 3.154, 11.431], [-7.553, 6.836, 11.454], [-3.776, 4.397, 11.881], [-1.94, 3.325, 12.6], [-5.612, 3.325, 12.6], [-5.666, 6.849, 12.668], [-1.887, 6.848, 12.668], [-3.776, 6.868, 13.965], [-7.553, 6.861, 14.026], [-3.776, 3.282, 14.095], [-7.553, 3.312, 14.029], [-1.899, 1.52, 14.096], [-5.654, 1.521, 14.096], [-1.876, 5.079, 14.174], [-5.676, 5.079, 14.174], [-7.553, 5.08, 15.466], [-3.776, 5.07, 15.45], [-7.553, 1.52, 15.408], [-3.776, 1.51, 15.424], [-1.899, 5.081, 16.777], [-5.654, 5.081, 16.777], [-1.876, 1.518, 16.699], [-5.676, 1.518, 16.699], [-7.553, 6.873, 16.844], [-3.776, 6.843, 16.778], [-7.553, 3.3, 16.848], [-3.776, 3.308, 16.91]]}}, {"contact_face": "(100)", "contact_strains_percent": [0.5, -5.3], "area_angstrom2": 53.8, "formula": "C156Co27Si40", "electron_barrier_eV": 4.19, "hole_barrier_eV": 1.11, "interface_energy_J_per_m2": 4.95, "k_mesh": [6, 4, 1], "largest_force_eV_per_angstrom": 0.143, "relaxation_settled": true, "thickest_mixed_layer_angstrom": 0.0, "contact_atoms": 67, "contact_atoms_over_3.6_angstrom_from_the_semiconductors": 40, "structure_from_the_learned_potential": {"lattice_angstrom": [[5.035, 0.0, 0.0], [0.0, 10.682, 0.0], [2.452, 1.801, 31.959]], "species": ["Co", "Co", "Co", "Co", "Si", "Si", "Si", "Si", "Si", "Si", "Si", "Si", "Co", "Co", "Co", "Co", "Co", "C", "C", "C", "C", "C", "C", "C", "C", "C", "C", "C", "C", "C", "C", "C", "C", "C", "C", "C", "C", "C", "C", "C", "C", "C", "C", "C", "C", "C", "C", "C", "C", "C", "C", "C", "C", "C", "C", "C", "C", "C", "C", "C", "C", "C", "C", "C", "C", "C", "C", "C", "C", "C", "C", "C", "C", "C", "C", "C", "C", "C", "C", "C", "C", "C", "C", "C", "C", "C", "C", "C", "C", "C", "C", "C", "C", "C", "C", "C", "C", "C", "C", "C", "C", "C", "C", "C", "C", "C", "C", "C", "C", "C", "C", "C", "C", "C", "C", "C", "C", "C", "C", "C", "C", "C", "C", "C", "C", "C", "C", "C", "C", "C", "C", "C", "C", "C", "C", "C", "C", "C", "C", "C", "C", "C", "C", "C", "C", "C", "C", "C", "C", "C", "C", "C", "C", "C", "C", "C", "C", "C", "C", "C", "C", "C", "C", "C", "C", "C", "C", "C", "C", "C", "C", "C", "C", "Co", "Co", "Co", "Co", "Co", "Co", "Si", "Si", "Si", "Si", "Si", "Si", "Si", "Si", "Co", "Co", "Co", "Co", "Si", "Si", "Si", "Si", "Si", "Si", "Si", "Si", "Co", "Co", "Co", "Co", "Si", "Si", "Si", "Si", "Si", "Si", "Si", "Si", "Co", "Co", "Co", "Co", "Si", "Si", "Si", "Si", "Si", "Si", "Si", "Si"], "cartesian_positions_angstrom": [[0.596, 4.785, -12.597], [0.886, 10.219, -12.495], [3.266, 2.15, -12.518], [3.288, 7.515, -12.422], [1.896, 6.087, -11.284], [1.862, 3.427, -11.277], [4.651, 0.921, -11.173], [4.679, 8.916, -11.142], [4.46, 5.972, -11.069], [2.11, 9.031, -11.009], [4.402, 3.501, -11.023], [2.104, 0.865, -10.979], [3.324, 7.494, -9.87], [0.828, 7.421, -9.831], [2.843, 4.722, -9.757], [3.582, 10.323, -9.695], [0.75, 2.248, -9.702], [1.2, 0.878, -8.211], [0.074, 3.568, -8.22], [1.332, 4.389, -8.137], [4.971, 0.042, -8.133], [2.481, 0.068, -8.127], [3.827, 4.365, -8.129], [2.562, 3.643, -8.08], [2.513, 7.196, -8.083], [3.753, 7.965, -8.053], [3.738, 0.785, -8.054], [5.028, 7.205, -8.063], [1.237, 7.95, -8.041], [2.516, 2.631, -6.961], [3.782, 1.819, -6.963], [1.27, 5.351, -6.949], [2.527, 6.197, -6.944], [3.801, 5.339, -6.936], [1.24, 1.78, -6.937], [0.018, 2.674, -6.938], [0.007, 6.198, -6.93], [1.24, 8.941, -6.922], [2.488, 9.8, -6.917], [3.758, 8.947, -6.921], [5.021, 9.791, -6.922], [1.269, 4.449, -5.667], [5.045, 3.564, -5.668], [2.518, 3.552, -5.671], [3.779, 4.446, -5.666], [2.509, 0.003, -5.652], [3.769, 0.899, -5.662], [-0.007, 7.123, -5.66], [1.256, 8.008, -5.659], [2.526, 7.119, -5.666], [1.257, 0.897, -5.663], [3.771, 8.025, -5.655], [5.026, 0.014, -5.662], [1.262, 5.34, -4.407], [2.513, 9.789, -4.4], [0.001, 2.675, -4.404], [-0.002, 6.226, -4.407], [2.516, 2.665, -4.41], [3.779, 1.781, -4.404], [2.518, 6.23, -4.41], [1.251, 1.777, -4.404], [1.257, 8.895, -4.405], [3.773, 5.336, -4.405], [5.038, 9.799, -4.405], [3.778, 8.906, -4.394], [0.0, 7.121, -3.147], [3.777, 4.451, -3.147], [0.0, 0.0, -3.147], [3.777, 8.011, -3.147], [0.0, 3.561, -3.147], [3.777, 0.89, -3.147], [2.518, 7.121, -3.147], [1.259, 4.451, -3.147], [2.518, 0.0, -3.147], [1.259, 8.011, -3.147], [2.518, 3.561, -3.147], [1.259, 0.89, -3.147], [1.259, 8.902, -1.888], [0.0, 6.231, -1.888], [1.259, 1.78, -1.888], [0.0, 9.792, -1.888], [1.259, 5.341, -1.888], [0.0, 2.67, -1.888], [3.777, 8.902, -1.888], [2.518, 6.231, -1.888], [3.777, 1.78, -1.888], [2.518, 9.792, -1.888], [3.777, 5.341, -1.888], [2.518, 2.67, -1.888], [2.518, 0.0, -0.629], [1.259, 8.011, -0.629], [2.518, 3.561, -0.629], [1.259, 0.89, -0.629], [2.518, 7.121, -0.629], [1.259, 4.451, -0.629], [0.0, 0.0, -0.629], [3.777, 8.011, -0.629], [0.0, 3.561, -0.629], [3.777, 0.89, -0.629], [0.0, 7.121, -0.629], [3.777, 4.451, -0.629], [3.777, 1.78, 0.629], [2.518, 9.792, 0.629], [3.777, 5.341, 0.629], [2.518, 2.67, 0.629], [3.777, 8.902, 0.629], [2.518, 6.231, 0.629], [1.259, 1.78, 0.629], [0.0, 9.792, 0.629], [1.259, 5.341, 0.629], [0.0, 2.67, 0.629], [1.259, 8.902, 0.629], [0.0, 6.231, 0.629], [0.0, 3.561, 1.888], [3.777, 0.89, 1.888], [0.0, 7.121, 1.888], [3.777, 4.451, 1.888], [0.0, 0.0, 1.888], [3.777, 8.011, 1.888], [2.518, 3.561, 1.888], [1.259, 0.89, 1.888], [2.518, 7.121, 1.888], [1.259, 4.451, 1.888], [2.518, 0.0, 1.888], [1.259, 8.011, 1.888], [1.259, 5.341, 3.147], [0.0, 2.67, 3.147], [1.259, 8.902, 3.147], [0.0, 6.231, 3.147], [1.259, 1.78, 3.147], [0.0, 9.792, 3.147], [3.777, 5.341, 3.147], [2.518, 2.67, 3.147], [3.777, 8.902, 3.147], [2.518, 6.231, 3.147], [3.777, 1.78, 3.147], [2.518, 9.792, 3.147], [3.777, 8.016, 4.401], [1.246, 8.01, 4.4], [2.506, 7.134, 4.395], [0.008, -0.002, 4.405], [5.023, 7.124, 4.405], [2.528, 0.0, 4.399], [1.251, 4.452, 4.41], [3.79, 0.889, 4.408], [2.518, 3.552, 4.408], [0.001, 3.557, 4.405], [1.272, 0.88, 4.406], [3.768, 4.453, 4.404], [2.521, 9.77, 5.652], [3.772, 8.938, 5.65], [0.025, 9.791, 5.668], [1.244, 8.9, 5.663], [3.741, 5.394, 5.671], [2.474, 6.259, 5.667], [1.229, 5.398, 5.676], [3.815, 1.767, 5.682], [2.539, 2.622, 5.685], [4.993, 6.249, 5.69], [0.021, 2.631, 5.682], [1.289, 1.768, 5.697], [3.758, 4.396, 6.797], [1.24, 4.392, 6.789], [5.038, 3.64, 6.803], [2.52, 3.636, 6.809], [3.853, 0.808, 6.881], [2.453, 7.206, 6.87], [2.616, 10.679, 6.889], [3.685, 8.024, 6.879], [1.361, 0.8, 6.902], [4.934, 7.207, 6.9], [0.097, 0.004, 6.956], [1.169, 8.002, 6.953], [0.668, 9.34, 8.446], [3.187, 9.329, 8.468], [3.482, 6.727, 8.472], [2.896, 1.23, 8.527], [0.732, 3.928, 8.601], [3.236, 3.958, 8.622], [1.98, 7.923, 9.805], [2.016, 5.441, 9.814], [4.411, 0.027, 9.843], [4.424, 2.49, 9.844], [4.594, 5.358, 9.94], [4.595, 7.991, 9.945], [1.793, 10.628, 9.988], [1.845, 2.577, 10.017], [3.197, 9.296, 11.183], [3.222, 3.98, 11.196], [0.8, 6.653, 11.291], [0.573, 1.277, 11.346], [1.991, 8.0, 12.655], [4.496, 5.307, 12.598], [1.936, 2.645, 12.609], [4.422, 10.58, 12.657], [1.929, 10.622, 12.617], [4.488, 7.977, 12.598], [1.995, 5.281, 12.642], [4.43, 2.683, 12.654], [3.195, 1.287, 13.958], [0.691, 9.291, 13.987], [3.238, 6.644, 13.979], [0.699, 3.978, 13.982], [4.464, 7.988, 15.369], [1.951, 5.322, 15.357], [4.484, 2.604, 15.344], [1.961, 10.632, 15.343], [4.476, 10.649, 15.357], [1.956, 7.971, 15.373], [4.471, 5.303, 15.355], [1.953, 2.618, 15.337], [0.737, 1.27, 16.731], [3.214, 9.332, 16.747], [0.659, 6.655, 16.74], [3.21, 3.939, 16.685], [1.901, 8.032, 18.065], [4.428, 5.288, 18.07], [1.987, 2.619, 18.107], [4.517, 10.63, 18.102], [1.992, 10.658, 18.166], [4.431, 7.978, 18.124], [1.896, 5.233, 18.007], [4.507, 2.641, 18.032]]}, "structure_relaxed_in_r2scan": {"lattice_angstrom": [[5.035, 0.0, 0.0], [0.0, 10.682, 0.0], [2.523, 1.784, 31.916]], "species": ["Co", "Co", "Co", "Co", "Si", "Si", "Si", "Si", "Si", "Si", "Si", "Si", "Co", "Co", "Co", "Co", "Co", "C", "C", "C", "C", "C", "C", "C", "C", "C", "C", "C", "C", "C", "C", "C", "C", "C", "C", "C", "C", "C", "C", "C", "C", "C", "C", "C", "C", "C", "C", "C", "C", "C", "C", "C", "C", "C", "C", "C", "C", "C", "C", "C", "C", "C", "C", "C", "C", "C", "C", "C", "C", "C", "C", "C", "C", "C", "C", "C", "C", "C", "C", "C", "C", "C", "C", "C", "C", "C", "C", "C", "C", "C", "C", "C", "C", "C", "C", "C", "C", "C", "C", "C", "C", "C", "C", "C", "C", "C", "C", "C", "C", "C", "C", "C", "C", "C", "C", "C", "C", "C", "C", "C", "C", "C", "C", "C", "C", "C", "C", "C", "C", "C", "C", "C", "C", "C", "C", "C", "C", "C", "C", "C", "C", "C", "C", "C", "C", "C", "C", "C", "C", "C", "C", "C", "C", "C", "C", "C", "C", "C", "C", "C", "C", "C", "C", "C", "C", "C", "C", "C", "C", "C", "C", "C", "C", "Co", "Co", "Co", "Co", "Co", "Co", "Si", "Si", "Si", "Si", "Si", "Si", "Si", "Si", "Co", "Co", "Co", "Co", "Si", "Si", "Si", "Si", "Si", "Si", "Si", "Si", "Co", "Co", "Co", "Co", "Si", "Si", "Si", "Si", "Si", "Si", "Si", "Si", "Co", "Co", "Co", "Co", "Si", "Si", "Si", "Si", "Si", "Si", "Si", "Si"], "cartesian_positions_angstrom": [[0.75, 4.795, -12.427], [0.822, 10.26, -12.435], [3.313, 2.16, -12.462], [3.311, 7.556, -12.444], [1.904, 6.287, -11.284], [1.947, 3.355, -11.198], [4.648, 0.974, -11.097], [4.662, 8.859, -11.185], [4.458, 6.032, -11.082], [2.108, 9.014, -11.068], [4.446, 3.533, -10.986], [2.116, 0.85, -10.979], [3.286, 7.508, -9.87], [0.771, 7.489, -9.839], [2.83, 4.811, -9.77], [3.59, 10.265, -9.691], [0.785, 2.255, -9.672], [1.213, 0.864, -8.196], [0.06, 3.578, -8.213], [1.308, 4.401, -8.108], [4.987, 0.041, -8.105], [2.503, 0.059, -8.109], [3.797, 4.373, -8.134], [2.53, 3.628, -8.105], [2.528, 7.187, -8.047], [3.764, 7.966, -8.033], [3.756, 0.795, -8.066], [5.039, 7.202, -8.036], [1.25, 7.948, -8.023], [2.514, 2.63, -6.966], [3.781, 1.824, -6.973], [1.27, 5.351, -6.943], [2.532, 6.191, -6.933], [3.793, 5.326, -6.94], [1.249, 1.775, -6.936], [0.014, 2.671, -6.945], [0.005, 6.189, -6.937], [1.249, 8.944, -6.922], [2.499, 9.797, -6.918], [3.764, 8.946, -6.914], [5.025, 9.787, -6.924], [1.263, 4.442, -5.669], [5.042, 3.554, -5.672], [2.518, 3.557, -5.678], [3.785, 4.436, -5.669], [2.515, 0.014, -5.659], [3.778, 0.898, -5.67], [0.002, 7.12, -5.663], [1.26, 8.01, -5.659], [2.522, 7.116, -5.659], [1.256, 0.894, -5.664], [3.775, 8.011, -5.657], [5.032, 0.011, -5.659], [1.261, 5.339, -4.409], [2.52, 9.794, -4.404], [0.003, 2.67, -4.406], [0.001, 6.227, -4.408], [2.517, 2.669, -4.412], [3.778, 1.786, -4.41], [2.52, 6.226, -4.404], [1.258, 1.781, -4.406], [1.261, 8.902, -4.405], [3.778, 5.336, -4.409], [5.035, 9.792, -4.403], [3.777, 8.902, -4.403], [0.0, 7.121, -3.147], [3.777, 4.451, -3.147], [0.0, 0.0, -3.147], [3.777, 8.011, -3.147], [0.0, 3.561, -3.147], [3.777, 0.89, -3.147], [2.518, 7.121, -3.147], [1.259, 4.451, -3.147], [2.518, 0.0, -3.147], [1.259, 8.011, -3.147], [2.518, 3.561, -3.147], [1.259, 0.89, -3.147], [1.259, 8.902, -1.888], [0.0, 6.231, -1.888], [1.259, 1.78, -1.888], [0.0, 9.792, -1.888], [1.259, 5.341, -1.888], [0.0, 2.67, -1.888], [3.777, 8.902, -1.888], [2.518, 6.231, -1.888], [3.777, 1.78, -1.888], [2.518, 9.792, -1.888], [3.777, 5.341, -1.888], [2.518, 2.67, -1.888], [2.518, 0.0, -0.629], [1.259, 8.011, -0.629], [2.518, 3.561, -0.629], [1.259, 0.89, -0.629], [2.518, 7.121, -0.629], [1.259, 4.451, -0.629], [0.0, 0.0, -0.629], [3.777, 8.011, -0.629], [0.0, 3.561, -0.629], [3.777, 0.89, -0.629], [0.0, 7.121, -0.629], [3.777, 4.451, -0.629], [3.777, 1.78, 0.629], [2.518, 9.792, 0.629], [3.777, 5.341, 0.629], [2.518, 2.67, 0.629], [3.777, 8.902, 0.629], [2.518, 6.231, 0.629], [1.259, 1.78, 0.629], [0.0, 9.792, 0.629], [1.259, 5.341, 0.629], [0.0, 2.67, 0.629], [1.259, 8.902, 0.629], [0.0, 6.231, 0.629], [0.0, 3.561, 1.888], [3.777, 0.89, 1.888], [0.0, 7.121, 1.888], [3.777, 4.451, 1.888], [0.0, 0.0, 1.888], [3.777, 8.011, 1.888], [2.518, 3.561, 1.888], [1.259, 0.89, 1.888], [2.518, 7.121, 1.888], [1.259, 4.451, 1.888], [2.518, 0.0, 1.888], [1.259, 8.011, 1.888], [1.259, 5.341, 3.147], [0.0, 2.67, 3.147], [1.259, 8.902, 3.147], [0.0, 6.231, 3.147], [1.259, 1.78, 3.147], [0.0, 9.792, 3.147], [3.777, 5.341, 3.147], [2.518, 2.67, 3.147], [3.777, 8.902, 3.147], [2.518, 6.231, 3.147], [3.777, 1.78, 3.147], [2.518, 9.792, 3.147], [3.774, 8.012, 4.398], [1.253, 8.012, 4.399], [2.508, 7.133, 4.397], [0.007, -0.0, 4.402], [5.03, 7.133, 4.398], [2.519, -0.006, 4.405], [1.254, 4.456, 4.411], [3.783, 0.88, 4.406], [2.519, 3.558, 4.414], [0.003, 3.557, 4.416], [1.267, 0.881, 4.411], [3.773, 4.455, 4.41], [2.519, 9.75, 5.65], [3.774, 8.923, 5.642], [0.013, 9.776, 5.658], [1.246, 8.894, 5.66], [3.753, 5.404, 5.672], [2.489, 6.264, 5.676], [1.238, 5.405, 5.682], [3.8, 1.751, 5.692], [2.537, 2.616, 5.69], [5.004, 6.262, 5.684], [0.013, 2.614, 5.698], [1.285, 1.759, 5.712], [3.761, 4.407, 6.776], [1.245, 4.395, 6.774], [5.037, 3.644, 6.787], [2.525, 3.628, 6.795], [3.831, 0.788, 6.872], [2.468, 7.21, 6.869], [2.592, 10.645, 6.887], [3.705, 8.033, 6.902], [1.341, 0.776, 6.891], [4.954, 7.207, 6.884], [0.081, -0.015, 6.918], [1.18, 8.01, 6.957], [0.816, 9.416, 8.435], [3.315, 9.319, 8.489], [3.547, 6.689, 8.459], [2.967, 1.258, 8.556], [0.82, 3.869, 8.59], [3.31, 3.941, 8.62], [2.09, 7.928, 9.82], [2.106, 5.411, 9.828], [4.527, 0.044, 9.85], [4.511, 2.501, 9.872], [4.676, 5.286, 9.903], [4.695, 8.046, 9.885], [1.925, 10.602, 10.013], [1.95, 2.64, 10.042], [3.32, 9.298, 11.177], [3.323, 3.987, 11.202], [0.822, 6.655, 11.217], [0.731, 1.282, 11.33], [2.064, 7.987, 12.603], [4.579, 5.318, 12.609], [2.047, 2.646, 12.64], [4.54, 10.603, 12.643], [2.047, 10.627, 12.642], [4.577, 7.975, 12.609], [2.067, 5.306, 12.601], [4.546, 2.67, 12.645], [3.317, 1.293, 13.982], [0.791, 9.293, 13.982], [3.302, 6.651, 13.968], [0.798, 3.994, 13.977], [4.567, 7.969, 15.36], [2.052, 5.313, 15.356], [4.572, 2.648, 15.343], [2.051, 10.639, 15.357], [4.567, 10.627, 15.355], [2.053, 7.983, 15.36], [4.572, 5.324, 15.345], [2.049, 2.634, 15.344], [0.786, 1.294, 16.714], [3.31, 9.308, 16.736], [0.798, 6.648, 16.738], [3.311, 3.976, 16.698], [2.038, 7.977, 18.106], [4.563, 5.29, 18.068], [2.066, 2.638, 18.06], [4.581, 10.658, 18.095], [2.068, 10.667, 18.084], [4.557, 7.973, 18.083], [2.038, 5.285, 18.079], [4.584, 2.648, 18.06]]}}, {"contact_face": "(110)", "contact_strains_percent": [-5.3, -5.3], "area_angstrom2": 35.9, "formula": "C112Co14Si26", "electron_barrier_eV": 4.38, "hole_barrier_eV": 0.92, "interface_energy_J_per_m2": 3.73, "rough_electron_barriers_at_the_semiconductors_upper_and_lower_faces_from_the_field_in_its_middle_eV": [4.3, 4.45], "k_mesh": [6, 6, 1], "largest_force_eV_per_angstrom": 0.265, "relaxation_settled": true, "thickest_mixed_layer_angstrom": 0.0, "contact_atoms": 40, "contact_atoms_over_3.6_angstrom_from_the_semiconductors": 25, "structure_from_the_learned_potential": {"lattice_angstrom": [[5.035, 3.561, 0.0], [-5.035, 3.561, 0.0], [-0.361, 1.914, 31.09]], "species": ["Si", "Si", "Co", "Si", "Co", "Si", "Co", "Si", "Co", "Si", "Si", "C", "C", "C", "C", "C", "C", "C", "C", "C", "C", "C", "C", "C", "C", "C", "C", "C", "C", "C", "C", "C", "C", "C", "C", "C", "C", "C", "C", "C", "C", "C", "C", "C", "C", "C", "C", "C", "C", "C", "C", "C", "C", "C", "C", "C", "C", "C", "C", "C", "C", "C", "C", "C", "C", "C", "C", "C", "C", "C", "C", "C", "C", "C", "C", "C", "C", "C", "C", "C", "C", "C", "C", "C", "C", "C", "C", "C", "C", "C", "C", "C", "C", "C", "C", "C", "C", "C", "C", "C", "C", "C", "C", "C", "C", "C", "C", "C", "C", "C", "C", "C", "C", "C", "C", "C", "C", "C", "C", "C", "C", "C", "C", "Si", "Si", "Si", "Co", "Co", "Co", "Si", "Co", "Si", "Si", "Si", "Co", "Co", "Si", "Si", "Si", "Si", "Co", "Co", "Si", "Si", "Si", "Si", "Co", "Co", "Si", "Si", "Si", "Si"], "cartesian_positions_angstrom": [[-3.891, 4.149, -11.787], [1.199, 3.98, -11.759], [0.074, 5.837, -11.687], [3.679, 3.921, -11.387], [-0.076, 2.316, -11.315], [-1.432, 4.313, -11.313], [-2.534, 2.305, -11.395], [1.568, 1.962, -9.79], [-1.357, 5.954, -9.63], [0.929, 5.664, -9.637], [-1.25, 2.439, -9.4], [1.227, 4.382, -8.251], [-3.769, 4.405, -8.239], [2.538, 3.555, -8.226], [-0.01, 7.104, -8.217], [-1.264, 0.904, -8.207], [-0.075, 3.564, -8.163], [-1.276, 4.506, -8.157], [-2.477, 3.562, -8.156], [1.258, 1.784, -6.94], [2.517, 2.682, -6.939], [1.252, 5.325, -6.939], [-0.006, 6.227, -6.928], [-0.015, 2.668, -6.914], [-2.517, 2.655, -6.917], [-1.271, 5.358, -6.901], [-1.258, 1.768, -6.89], [1.261, 0.892, -5.67], [0.0, 3.562, -5.656], [2.509, 3.56, -5.665], [0.007, 0.002, -5.664], [1.256, 4.447, -5.671], [-2.519, 3.559, -5.66], [-1.26, 4.453, -5.65], [3.774, 4.44, -5.655], [2.513, 2.667, -4.408], [1.254, 1.784, -4.406], [-0.005, 2.67, -4.406], [-2.517, 2.668, -4.403], [-1.258, 5.344, -4.4], [0.002, 6.23, -4.405], [1.258, 5.343, -4.411], [-1.26, 1.778, -4.402], [-2.518, 3.561, -3.147], [1.259, 4.451, -3.147], [0.0, 0.0, -3.147], [-1.259, 4.451, -3.147], [0.0, 3.561, -3.147], [-1.259, 0.89, -3.147], [2.518, 3.561, -3.147], [1.259, 0.89, -3.147], [-1.259, 5.341, -1.888], [-2.518, 2.67, -1.888], [1.259, 1.78, -1.888], [0.0, 6.231, -1.888], [1.259, 5.341, -1.888], [0.0, 2.67, -1.888], [-1.259, 1.78, -1.888], [2.518, 2.67, -1.888], [0.0, 0.0, -0.629], [-1.259, 4.451, -0.629], [2.518, 3.561, -0.629], [1.259, 0.89, -0.629], [-2.518, 3.561, -0.629], [1.259, 4.451, -0.629], [0.0, 3.561, -0.629], [-1.259, 0.89, -0.629], [1.259, 1.78, 0.629], [0.0, 6.231, 0.629], [-1.259, 1.78, 0.629], [2.518, 2.67, 0.629], [-1.259, 5.341, 0.629], [-2.518, 2.67, 0.629], [1.259, 5.341, 0.629], [0.0, 2.67, 0.629], [2.518, 3.561, 1.888], [1.259, 0.89, 1.888], [0.0, 3.561, 1.888], [-1.259, 0.89, 1.888], [0.0, 0.0, 1.888], [-1.259, 4.451, 1.888], [-2.518, 3.561, 1.888], [1.259, 4.451, 1.888], [-1.259, 1.78, 3.147], [2.518, 2.67, 3.147], [1.259, 5.341, 3.147], [0.0, 2.67, 3.147], [1.259, 1.78, 3.147], [0.0, 6.231, 3.147], [-1.259, 5.341, 3.147], [-2.518, 2.67, 3.147], [1.265, 4.444, 4.411], [-0.001, 3.558, 4.408], [-1.258, 4.448, 4.4], [-2.519, 3.556, 4.402], [3.779, 4.449, 4.403], [0.007, -0.002, 4.407], [2.525, 3.556, 4.415], [-3.775, 4.448, 4.405], [1.264, 5.324, 5.67], [-2.522, 2.674, 5.649], [-0.005, 2.663, 5.669], [0.013, 6.228, 5.661], [-1.267, 1.772, 5.671], [-1.242, 5.342, 5.663], [2.519, 2.653, 5.677], [1.251, 1.783, 5.666], [-2.511, 3.621, 6.898], [-0.012, 3.535, 6.939], [0.004, 0.006, 6.914], [-1.235, 4.462, 6.914], [3.763, 4.405, 6.933], [1.251, 0.927, 6.933], [1.256, 4.394, 6.963], [2.518, 3.508, 6.963], [-2.54, 2.622, 7.977], [1.291, 5.401, 8.099], [-1.326, 1.803, 8.14], [0.053, 6.229, 8.163], [-1.194, 5.298, 8.214], [-0.062, 2.662, 8.231], [2.567, 2.611, 8.287], [1.224, 1.78, 8.29], [-0.833, 3.906, 9.576], [-4.253, 3.917, 9.553], [3.111, 3.805, 9.695], [-2.632, 2.318, 9.787], [-0.377, 0.623, 11.42], [-0.182, 4.226, 11.682], [1.016, 6.097, 11.636], [2.238, 4.194, 11.73], [0.984, 2.311, 11.701], [-1.528, 2.569, 11.737], [-1.566, 5.838, 11.752], [-2.811, 2.429, 13.597], [2.218, 2.444, 13.639], [-1.488, 4.214, 13.671], [3.568, 4.209, 13.664], [-4.121, 4.207, 13.597], [0.885, 4.214, 13.755], [-0.304, 0.649, 15.543], [-0.299, 4.211, 15.648], [1.009, 2.424, 15.603], [1.014, 5.998, 15.577], [-1.611, 2.437, 15.612], [-1.613, 5.985, 15.637], [-2.824, 2.451, 17.605], [2.206, 2.411, 17.637], [-1.488, 4.212, 17.558], [3.502, 4.211, 17.498], [-4.17, 4.201, 17.44], [0.913, 4.215, 17.525]]}, "structure_relaxed_in_r2scan": {"lattice_angstrom": [[5.035, 3.561, 0.0], [-5.035, 3.561, 0.0], [-0.507, 1.861, 31.187]], "species": ["Si", "Si", "Co", "Si", "Co", "Si", "Co", "Si", "Co", "Si", "Si", "C", "C", "C", "C", "C", "C", "C", "C", "C", "C", "C", "C", "C", "C", "C", "C", "C", "C", "C", "C", "C", "C", "C", "C", "C", "C", "C", "C", "C", "C", "C", "C", "C", "C", "C", "C", "C", "C", "C", "C", "C", "C", "C", "C", "C", "C", "C", "C", "C", "C", "C", "C", "C", "C", "C", "C", "C", "C", "C", "C", "C", "C", "C", "C", "C", "C", "C", "C", "C", "C", "C", "C", "C", "C", "C", "C", "C", "C", "C", "C", "C", "C", "C", "C", "C", "C", "C", "C", "C", "C", "C", "C", "C", "C", "C", "C", "C", "C", "C", "C", "C", "C", "C", "C", "C", "C", "C", "C", "C", "C", "C", "C", "Si", "Si", "Si", "Co", "Co", "Co", "Si", "Co", "Si", "Si", "Si", "Co", "Co", "Si", "Si", "Si", "Si", "Co", "Co", "Si", "Si", "Si", "Si", "Co", "Co", "Si", "Si", "Si", "Si"], "cartesian_positions_angstrom": [[-3.875, 4.187, -11.805], [1.265, 4.011, -11.745], [0.073, 5.853, -11.729], [3.703, 3.98, -11.405], [-0.048, 2.361, -11.324], [-1.43, 4.351, -11.29], [-2.534, 2.377, -11.399], [1.56, 2.056, -9.756], [-1.344, 5.975, -9.642], [0.929, 5.703, -9.644], [-1.263, 2.435, -9.402], [1.229, 4.406, -8.252], [-3.76, 4.417, -8.244], [2.52, 3.563, -8.217], [0.006, 7.116, -8.227], [-1.264, 0.892, -8.221], [-0.07, 3.577, -8.169], [-1.27, 4.498, -8.144], [-2.473, 3.572, -8.166], [1.255, 1.781, -6.949], [2.508, 2.677, -6.944], [1.252, 5.333, -6.942], [-0.006, 6.234, -6.944], [-0.01, 2.665, -6.926], [-2.511, 2.66, -6.926], [-1.269, 5.371, -6.917], [-1.258, 1.767, -6.907], [1.256, 0.89, -5.68], [-0.008, 3.561, -5.667], [2.511, 3.563, -5.675], [0.001, -0.0, -5.677], [1.253, 4.448, -5.676], [-2.521, 3.558, -5.667], [-1.264, 4.456, -5.666], [3.775, 4.444, -5.667], [2.516, 2.671, -4.411], [1.258, 1.778, -4.408], [-0.002, 2.67, -4.41], [-2.523, 2.672, -4.406], [-1.26, 5.338, -4.407], [-0.0, 6.233, -4.41], [1.254, 5.338, -4.408], [-1.264, 1.778, -4.407], [-2.518, 3.561, -3.147], [1.259, 4.451, -3.147], [0.0, 0.0, -3.147], [-1.259, 4.451, -3.147], [0.0, 3.561, -3.147], [-1.259, 0.89, -3.147], [2.518, 3.561, -3.147], [1.259, 0.89, -3.147], [-1.259, 5.341, -1.888], [-2.518, 2.67, -1.888], [1.259, 1.78, -1.888], [0.0, 6.231, -1.888], [1.259, 5.341, -1.888], [0.0, 2.67, -1.888], [-1.259, 1.78, -1.888], [2.518, 2.67, -1.888], [0.0, 0.0, -0.629], [-1.259, 4.451, -0.629], [2.518, 3.561, -0.629], [1.259, 0.89, -0.629], [-2.518, 3.561, -0.629], [1.259, 4.451, -0.629], [0.0, 3.561, -0.629], [-1.259, 0.89, -0.629], [1.259, 1.78, 0.629], [0.0, 6.231, 0.629], [-1.259, 1.78, 0.629], [2.518, 2.67, 0.629], [-1.259, 5.341, 0.629], [-2.518, 2.67, 0.629], [1.259, 5.341, 0.629], [0.0, 2.67, 0.629], [2.518, 3.561, 1.888], [1.259, 0.89, 1.888], [0.0, 3.561, 1.888], [-1.259, 0.89, 1.888], [0.0, 0.0, 1.888], [-1.259, 4.451, 1.888], [-2.518, 3.561, 1.888], [1.259, 4.451, 1.888], [-1.259, 1.78, 3.147], [2.518, 2.67, 3.147], [1.259, 5.341, 3.147], [0.0, 2.67, 3.147], [1.259, 1.78, 3.147], [0.0, 6.231, 3.147], [-1.259, 5.341, 3.147], [-2.518, 2.67, 3.147], [1.26, 4.449, 4.41], [-0.0, 3.561, 4.405], [-1.256, 4.452, 4.406], [-2.52, 3.564, 4.405], [3.774, 4.452, 4.406], [0.001, 0.0, 4.404], [2.518, 3.563, 4.409], [-3.779, 4.453, 4.408], [1.261, 5.332, 5.674], [-2.522, 2.677, 5.661], [-0.002, 2.672, 5.668], [0.005, 6.23, 5.659], [-1.264, 1.783, 5.664], [-1.25, 5.344, 5.664], [2.52, 2.662, 5.671], [1.254, 1.788, 5.672], [-2.513, 3.625, 6.916], [-0.009, 3.544, 6.937], [0.002, 0.008, 6.908], [-1.238, 4.466, 6.916], [3.77, 4.416, 6.908], [1.248, 0.926, 6.936], [1.261, 4.403, 6.966], [2.521, 3.522, 6.95], [-2.527, 2.627, 8.005], [1.29, 5.414, 8.099], [-1.307, 1.783, 8.126], [0.049, 6.237, 8.15], [-1.198, 5.316, 8.211], [-0.067, 2.68, 8.225], [2.565, 2.623, 8.278], [1.214, 1.808, 8.277], [-0.851, 3.926, 9.575], [-4.293, 3.959, 9.551], [3.154, 3.904, 9.623], [-2.718, 2.377, 9.858], [-0.382, 0.66, 11.451], [-0.265, 4.271, 11.718], [0.98, 6.108, 11.664], [2.214, 4.177, 11.711], [0.884, 2.378, 11.765], [-1.591, 2.584, 11.766], [-1.574, 5.91, 11.848], [-2.871, 2.433, 13.642], [2.146, 2.48, 13.685], [-1.566, 4.236, 13.709], [3.503, 4.232, 13.667], [-4.188, 4.226, 13.644], [0.811, 4.239, 13.791], [-0.404, 0.658, 15.588], [-0.397, 4.224, 15.694], [0.918, 2.439, 15.633], [0.933, 5.997, 15.619], [-1.714, 2.461, 15.698], [-1.723, 5.984, 15.714], [-2.93, 2.459, 17.684], [2.079, 2.396, 17.697], [-1.593, 4.22, 17.635], [3.383, 4.202, 17.547], [-4.299, 4.189, 17.518], [0.79, 4.218, 17.613]]}}], "notes_on_the_results": {"notes": ["the chemical potentials given are in the middle of the range that the two crystals allow; the search could add or remove atoms at those, as if from a reservoir, and the interface energy includes what that gained; had the two crystals been their only source, with pure elements left over, the same cells would give about 4.4 J/m², or less if those elements reacted in turn"]}, "run_times": ["structure search with the learned potential PET-MAD, 5 runs (152 to 226 atoms): 902 to 1,750 s each on 16 vCPUs (AMD EPYC, Intel Xeon).", "r²SCAN relaxation in our DFT code, 4 runs (152 to 226 atoms): 138 to 1,269 s each on 16 vCPUs (AMD EPYC, Intel Xeon).", "r²SCAN single point in our DFT code (168 atoms): 350 s on 16 vCPUs (AMD EPYC).", "r²SCAN single point in our DFT code, 3 runs (152 to 226 atoms): 114 to 708 s each on 16 vCPUs (AMD EPYC, Intel Xeon)."]}